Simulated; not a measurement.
{"material": "amorphous Ga₆₁Sn₂₉Hf₁₀ oxide", "family": "amorphous oxide semiconductors", "design": {"base": "Ga", "second": "Hf", "second_percent": 10, "third": "Sn", "third_percent": 29, "fourth": null, "fourth_percent": 0}, "nominal_atomic_percent": {"Ga": 22.63, "Hf": 3.71, "O": 62.89, "Sn": 10.76}, "method": "The learned potential PET-MAD-S 1.6 cooled 6 melts of about 99 atoms (starting temperature 3400 to 3800 K) at 75 to 83 K/ps, with its pressure corrected to DFT's, to 45% of their starting temperature, and then to 300 K in a few ps. r²SCAN+rVV10 then relaxed each glass's atoms and volume at 0 K. Springs kept the hot anions from pairing. So fast a quench leaves more disorder than a real glass has, and the composition may really crystallise or unmix. VASP then calculated the cells in r²SCAN+rVV10 at one k-point, without spin. A learned potential proposes how the ions follow a strain or a field, and directions in which it slides are pinned. That can leave one cell's modulus a fifth too high. The moduli are Voigt's averages, an upper bound. Neighbours are counted within 1.32 times the cation's usual distance to its three nearest anions, and their means are over the cations. The mean bond length averages each kind of bond's median. The formation energy is from the elements' crystals and molecules, with no correction. The electrons' responses are plain r²SCAN's. The spectrum is of independent electrons on a finer mesh, with the empty bands raised by HSE06's shift. Tauc's line is fitted where α is 30,000 to 200,000 per cm, and no gap is given where it ends well below the cells' lowest transitions. The index is at 633 nm, from ε∞ in a finite field, with that spectrum's dispersion.", "check_against_measurements": {"summary": "Against measurements on dense films and bulk glasses of oxides and oxynitrides, this method's mean error, and its root-mean-square error in a change, were: density 1% low and 5% (45 cases); Young's modulus 18% low and 21% (29 cases); index 1% high and 3% (34 cases); dielectric constant κ 3% low and 37% (76 cases); Tauc gap 13% low and 23% (31 cases, and 1 with no value). Over amorphous materials of all sorts, they were 1% high and 2% for 50 bond lengths, and 1% high and 13% for 53 coordination numbers. No formation energy or thermal conductivity was compared.", "properties": {"density": {"bar": "met", "least_change_taken_as_resolved": "12%"}, "Young's modulus": {"bar": "missed, with an error in a change of 21% (23% among films), against a bar of 11% and 64% for predicting no change", "least_change_taken_as_resolved": "26%"}, "refractive index": {"bar": "missed, with an error in a change of 4.1% among films, against a bar of 3.5% and 19% for predicting no change", "least_change_taken_as_resolved": "7%"}, "dielectric constant κ": {"bar": "missed, with an error in a change of 37% (45% among films), against a bar of 15% and 90% for predicting no change", "least_change_taken_as_resolved": "57%"}, "mean bond length": {"bar": "missed, with an error in a change of 2.7% among films, against a bar of 2% and 22% for predicting no change", "least_change_taken_as_resolved": "4%"}, "mean coordination number": {"bar": "missed, with an error in a change of 13% (15% among films), against a bar of 10% and 69% for predicting no change", "least_change_taken_as_resolved": "17%"}}}, "density_g_per_cm3": {"mean": 6.208, "standard_error": 0.053, "cells": 6}, "youngs_modulus_gpa": {"mean": 134.53, "standard_error": 3.964, "cells": 6}, "refractive_index": {"mean": 1.98, "standard_error": 0.005, "cells": 4}, "static_dielectric_constant": {"mean": 12.876, "standard_error": 0.407, "cells": 4}, "mean_coordination": {"mean": 5.245, "standard_error": 0.036, "cells": 6}, "mean_bond_length_angstrom": {"mean": 1.983, "standard_error": 0.003, "cells": 6}, "formation_energy_ev_per_atom": {"mean": -2.103, "standard_error": 0.017, "cells": 6}, "neighbours": {"Ga": {"O": {"number": 4.799, "median_distance_angstrom": 1.909}}, "Hf": {"O": {"number": 6.5, "median_distance_angstrom": 2.113}}, "O": {"Ga": {"number": 1.724, "median_distance_angstrom": 1.909}, "Hf": {"number": 0.383, "median_distance_angstrom": 2.113}, "Sn": {"number": 0.987, "median_distance_angstrom": 2.064}}, "Sn": {"O": {"number": 5.75, "median_distance_angstrom": 2.064}}}, "notes_on_the_results": {"remarks": ["HSE06's highest filled and lowest empty levels at Γ, which may be a defect's, lie 3.24, 2.79, 2.83, 3.40 eV apart in the cells. It puts the six levels on each side of the gap 1.16 eV further apart, on average, than r²SCAN does.", "No Tauc gap is given, since the fitted line ends below the cells' lowest transitions.", "The cells' own indices are 1.969, 1.978, 1.993, 1.979, and those cells' mean density is 6.265 g/cm³."]}, "run_times": ["melt and quench on the learned potential PET-MAD-S 1.6, 6 runs (97 to 102 atoms): 4,056 to 4,746 s each on 4 vCPUs (Intel Xeon).", "r²SCAN+rVV10 relaxation in VASP, 6 runs (97 to 102 atoms): 552 to 3,690 s each on 16 vCPUs (AMD EPYC, Intel Xeon).", "r²SCAN response to a field in VASP, 4 runs (97 to 102 atoms): 1,282 to 2,392 s each on 16 vCPUs (AMD EPYC, Intel Xeon).", "r²SCAN+rVV10 force constants in VASP, 4 runs (97 to 102 atoms): 1,988 to 2,602 s each on 16 vCPUs (AMD EPYC, Intel Xeon).", "r²SCAN+rVV10 elastic constants in VASP, 6 runs (97 to 102 atoms): 2,192 to 3,666 s each on 16 vCPUs (AMD EPYC, Intel Xeon).", "HSE06 levels in VASP, 4 runs (97 to 102 atoms): 239 to 456 s each on 16 vCPUs (AMD EPYC, Intel Xeon).", "r²SCAN optical spectrum in VASP, 4 runs (97 to 102 atoms): 1,163 to 1,907 s each on 16 vCPUs (AMD EPYC, Intel Xeon)."]}